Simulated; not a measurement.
{"formula": "PuOsB4", "space_group": "Cmmm", "property": "orbital make-up of the electronic states", "method": {"name": "r²SCAN, with Löwdin's projections of the states", "program": "our DFT code", "known_error": "In our tests on 61 crystals, our DFT code and VASP agreed within 0.05 eV on a centre and 1 point on a share nine times in ten, but another choice of orbitals often changes a share by 10 to 60% of itself, and typically moves a centre by 0.1 eV, or by 0.3 for an early metal's d and 0.7 for a metal's p."}, "notes": ["Our DFT code projects the states on free atoms' orbitals, made orthogonal by Löwdin's method, and our own script averages over energy, so counts and shares are approximate.", "A shell's centre is the mean energy of the middle 80% of its filled states, over all its element's atoms, and its marks are the means around their 10% and 90% points. Its count includes its share of the bonds, so a formally empty shell has one too.", "Energies are from the Fermi level, and states are counted down to −12 eV, or −17 for Pu 6d and B 2p. A shell may have gaps between its marks, so its centre is a mean and needn't be a level. Weight in a distant band can pull a mark far out, and the centre too.", "In reality the 5f states of Pu are much changed by spin–orbit coupling and by correlation, which are left out, so their figures are only a rough guide.", "Densities of states are of both spins, and are converged to about 5%, except beside narrow peaks and in dips. Those at the Fermi level are averaged over about 0.1 eV, so beside a steep edge they take in its tail.", "The rest of the states lies in shells that aren't named, such as most elements' outer s, or in no orbital, as between the atoms. Most metals' empty p shells aren't projected on, so their neighbours' counts and shares take in part of that weight.", "The d shell of Pu is wide enough to take in part of the neighbours' states, so its weight in the filled states and at the Fermi level can be too high.", "These states are calculated without spin–orbit coupling, which would split Os 5d.", "The remaining notes are on the crystal's structure and ground state.", "A partly filled 5f shell has several states in r²SCAN, and a calculation can end in one that is up to 0.1 eV per atom above the lowest, with another gap and another ranking of the magnetic orders. In our tests, r²SCAN's volumes for metals with moments on plutonium ran from 6% too small to 10% too large.", "The ground state's moments on plutonium are the spins alone, without the orbital moments that spin–orbit coupling brings. The real moments on plutonium, and their order, may be quite different, and in many such metals they vanish.", "DFT can miss strong correlation in the 5f bands of plutonium, so the real states at the Fermi level may be quite different.", "r²SCAN can give a metal moments that are too large, or that the real one lacks, and can choose the wrong order."], "values": {"filled_shells": {"Pu 6d": {"electrons_per_atom": 2.4, "centre_eV": -4.91, "lower_mark_eV": -10.8, "upper_mark_eV": -1.2}, "Pu 5f": {"electrons_per_atom": 5.3, "centre_eV": -1.1, "lower_mark_eV": -2.9, "upper_mark_eV": -0.3}, "Os 5d": {"electrons_per_atom": 6.6, "centre_eV": -3.65, "lower_mark_eV": -7.5, "upper_mark_eV": -1.0}, "B 2p": {"electrons_per_atom": 2.3, "centre_eV": -4.9, "lower_mark_eV": -9.7, "upper_mark_eV": -1.9}}, "states_at_the_fermi_level_per_eV_per_atom": 0.32, "mean_states_per_eV_per_atom_in_ranges_from_the_fermi_level": {"−1.5 to 0 eV": 0.71, "−0.3 to 0 eV": 0.47, "0 to 0.3 eV": 0.24, "0 to 1.5 eV": 0.42}, "shares_at_the_fermi_level_percent": {"Pu 5f": 71, "Os 5d": 12, "B 2p": 11, "Pu 6d": 5, "the rest": 1}, "states_at_the_fermi_level_per_eV_per_atom_of_its_element": {"Pu 6d": 0.094, "Pu 5f": 1.39, "Os 5d": 0.24, "B 2p": 0.052}}, "structure": {"cell": {"a": 7.391, "b": 9.452, "c": 3.545}, "sites": [["Pu", "4i", 0, 0.1993, 0], ["Os", "4g", 0.3148, 0, 0], ["B", "4h", 0.124, 0, 0.5], ["B", "4j", 0, 0.4081, 0.5], ["B", "8q", 0.2207, 0.3421, 0.5]], "relaxed_in": "r²SCAN", "starting_structure": "a calculated one from the Materials Project"}, "ground_state": {"method": "r²SCAN", "program": "our DFT code", "energy_above_hull_meV_per_atom": 0, "magnetic_order": "antiferromagnetic"}, "notes_on_the_results": {"notes": ["Within 1.5 eV of the Fermi level the density of states, per eV and atom and averaged over about 0.1 eV, is highest (1.27) at −1.00 eV. It stays above half of that from −1.53 to −0.63 eV, which reaches beyond those 1.5 eV. Within 1.5 eV of the Fermi level it is lowest (0.22) at +0.10 eV."]}, "run_times": {"this_property": ["Our DFT code, r²SCAN single point with density of states (24 atoms, 180 k-points, 1,210-point k-mesh for the density of states, spin-polarised): 48 s on 16 vCPUs (AMD EPYC)."]}}